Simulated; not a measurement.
{"formula": "ScAuAl", "space_group": "P-62m", "property": "Mössbauer parameters", "of": {"nucleus": "197Au"}, "method": {"name": "r²SCAN", "program": "dft", "known_error": "Those of linear gold(I) were 11 to 38% too small, and those of square-planar gold(III) up to 1.9 mm/s off, most of all where the measured one is near zero."}, "notes": ["Spin–orbit coupling is left out, which can move the gradients at and beside Au. In our tests it moved some heavy elements' by next to nothing, and Bi's in Bi₂Se₃ by over half.", "The line was fitted to shifts from −1.47 to +2.45 mm/s, so one outside that range may be further off."], "caution": "Some of these results are doubtful; see the notes after them.", "values": {"sites": {"Au1": {"isomer_shift_mm_per_s": null, "quadrupole_splitting_mm_per_s": 0.74, "Vzz_1e21_V_per_m2": 6.95, "asymmetry": 0, "Vzz_axis": "along c"}, "Au2": {"isomer_shift_mm_per_s": null, "quadrupole_splitting_mm_per_s": 2.6, "Vzz_1e21_V_per_m2": 24.5, "asymmetry": 0, "Vzz_axis": "along c"}}}, "structure": {"cell": {"a": 7.081, "c": 3.824}, "sites": [["Sc", "3f", 0.41, 0, 0], ["Au", "1a", 0, 0, 0], ["Au", "2d", "1/3", "2/3", 0.5], ["Al", "3g", 0.747, 0, 0.5]], "relaxed_in": "r²SCAN", "starting_structure": "a calculated one from the Open Quantum Materials Database"}, "ground_state": {"method": "r²SCAN", "program": "dft", "energy_above_hull_meV_per_atom": 0, "magnetic_order": "none"}, "notes_on_the_results": {"notes": ["The parameters are for atoms at rest. Velocities are for the γ ray of 77.3 keV. The splitting has the sign of eQVzz, for the ground level's tabulated quadrupole moment Q of +547 mb (Stone, IAEA, INDC(NDS)-0833, 2021). A site's number counts its element's sites in the structure's order.", "At Au1 the isomer shift comes out as +5.79 mm/s.", "At Au1, a coarser mesh of k-points changes the quadrupole splitting by 0.14 mm/s.", "At Au2 the isomer shift comes out as +5.85 mm/s.", "By Löwdin's projections in the DFT code, Au1's d orbitals hold 9.50 electrons, and dxy + dx²−y² − (dxz + dyz)/2 − dz² is +0.03, with z along the axis of Vzz; Au2's d orbitals hold 9.53 electrons, and dxy + dx²−y² − (dxz + dyz)/2 − dz² is −0.02, with z along the axis of Vzz. These counts move charge from anions to cations, so they compare only between sites with like neighbours, and to about 0.03 electron. A positive imbalance makes Vzz more positive, but uneven p orbitals, which aren't counted, often outweigh it.", "The isomer shift is against a source in Pt, from the density at the nucleus by a straight line that is fitted to the measured shifts of 12 sites. It misses those by nearly a fifth of their range, so the shift isn't given as a value."]}, "run_times": {"this_property": ["r²SCAN single point with electric field gradients (9 atoms, 3,024 k-points): 2.5 min on 4 vCPUs (Intel Xeon).", "r²SCAN single point with electric field gradients on a coarser k-mesh as a check (9 atoms, 1,377 k-points): 24 s on 4 vCPUs (Intel Xeon).", "r²SCAN single point (9 atoms, 637 k-points): 23 s on 4 vCPUs (AMD EPYC).", "Together these used 13 vCPU-minutes."]}}